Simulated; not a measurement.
{"formula": "V2Pd3", "space_group": "Cmcm", "property": "a calculation that gave no result", "of": {"calculation": "magnetocrystalline anisotropy", "settings": {"functional": "r2SCAN", "self-consistent": false}}, "method": {"name": "magnetocrystalline anisotropy, for the crystal as relaxed in r²SCAN", "program": "dft"}, "notes": ["The remaining notes are on the crystal's structure and ground state.", "r²SCAN can give a metal moments that are too large, or that the real one lacks, and can choose the wrong order.", "r²SCAN's large moments on V made several metals' volumes over 5% too large in our tests."], "structure": {"cell": {"a": 13.839, "b": 4.7, "c": 4.45}, "sites": [["V", "8g", 0.1014, 0.1839, 0.25], ["Pd", "4c", 0, 0.6768, 0.25], ["Pd", "8g", 0.1965, 0.6795, 0.25]], "relaxed_in": "r²SCAN", "starting_structure": "a calculated one from the Alexandria database"}, "ground_state": {"method": "r²SCAN", "program": "dft", "energy_above_hull_meV_per_atom": 33, "magnetic_order": "antiferromagnetic"}, "notes_on_the_results": {"notes": ["The anisotropy is not settled, since the spins' response to spin–orbit coupling comes out unstable. An unstable response may be the method's fault, or the calculated collinear order may be no minimum."]}, "run_times": {"this_calculation": ["r²SCAN single point with force-theorem magnetic anisotropy (20 atoms, 144 k-points, spin-polarised): 3.0 min on 16 vCPUs (Intel Xeon).", "pymatgen, Ewald sums of magnetic dipoles: 1 s on 4 vCPUs (AMD EPYC).", "r²SCAN single point with force-theorem magnetic anisotropy, stopped by an error, 2 runs (20 atoms, 144 k-points, 1,152-point k-mesh for the non-self-consistent bands, spin-polarised): 12 to 13 min each on 16 vCPUs (Intel Xeon).", "r²SCAN single point with force-theorem magnetic anisotropy, stopped by an error (20 atoms, 144 k-points, 1,152-point k-mesh for the non-self-consistent bands, spin-polarised): 35 min on 32 vCPUs (Intel Xeon).", "Together these used 26 vCPU-hours."]}}